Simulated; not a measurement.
{"formula": "Ta2Mn2Ir2GaAl", "space_group": "P-4m2", "property": "orbital make-up of the electronic states", "method": {"name": "r²SCAN, with Löwdin's projections of the states", "program": "our DFT code", "known_error": "In our tests on 61 crystals, our DFT code and VASP agreed within 0.05 eV on a centre and 1 point on a share nine times in ten, but another choice of orbitals often changes a share by 10 to 60% of itself, and typically moves a centre by 0.1 eV, or by 0.3 for an early metal's d and 0.7 for a metal's p."}, "notes": ["Our DFT code projects the states on free atoms' orbitals, made orthogonal by Löwdin's method, and our own script averages over energy, so counts and shares are approximate.", "A shell's centre is the mean energy of the middle 80% of its filled states, over all its element's atoms, and its marks are the means around their 10% and 90% points. Its count includes its share of the bonds, so a formally empty shell has one too.", "Energies are from the valence-band top, and states are counted down to −12 eV, or −17 for Ta 5d, Ga 4s, Ga 4p and Al 3p. A shell may have gaps between its marks, so its centre is a mean and needn't be a level. Weight in a distant band can pull a mark far out, and the centre too.", "The shares of the highest filled and the lowest empty state are means over any states that are degenerate with them. Those within 0.3 eV can differ, since a flatter band nearby can outweigh that state.", "The rest of the states lies in shells that aren't named, such as most elements' outer s, or in no orbital, as between the atoms. Most metals' empty p shells aren't projected on, so their neighbours' counts and shares take in part of that weight.", "These states are calculated without spin–orbit coupling, which would split Ir 5d and Ta 5d.", "The remaining notes are on the crystal's structure and ground state.", "In an intermetallic compound, boride, carbide or silicide of a transition metal, the gap in r²SCAN can be too wide as well as too narrow."], "structure": {"cell": {"a": 4.3, "c": 6.083}, "sites": [["Ta", "1a", 0, 0, 0], ["Ta", "1c", 0.5, 0.5, 0.5], ["Mn", "2g", 0, 0.5, 0.25], ["Ir", "2g", 0, 0.5, 0.7473], ["Ga", "1b", 0.5, 0.5, 0], ["Al", "1d", 0, 0, 0.5]], "relaxed_in": "r²SCAN", "starting_structure": "a calculated one from the Open Quantum Materials Database"}, "values": {"filled_shells": {"Ta 5d": {"electrons_per_atom": 3.9, "centre_eV": -3.66, "lower_mark_eV": -6.5, "upper_mark_eV": -1.6}, "Mn 3d": {"electrons_per_atom": 6.1, "centre_eV": -1.45, "lower_mark_eV": -3.9, "upper_mark_eV": -0.7}, "Ir 5d": {"electrons_per_atom": 7.9, "centre_eV": -4.21, "lower_mark_eV": -5.9, "upper_mark_eV": -1.9}, "Ga 4s": {"electrons_per_atom": 1.1, "centre_eV": -8.2, "lower_mark_eV": -10.0, "upper_mark_eV": -3.1}, "Ga 4p": {"electrons_per_atom": 2.5, "centre_eV": -4.36, "lower_mark_eV": -7.1, "upper_mark_eV": -1.8}, "Al 3p": {"electrons_per_atom": 2.4, "centre_eV": -4.24, "lower_mark_eV": -7.0, "upper_mark_eV": -1.7}}, "shares_within_0.3_eV_of_the_valence_band_top_percent": {"Mn 3d": 61, "Ir 5d": 17, "Ta 5d": 14, "Al 3p": 1, "Ga 4p": 1, "the rest": 6}, "shares_within_0.3_eV_of_the_conduction_band_bottom_percent": {"Ta 5d": 88, "Mn 3d": 4, "Ir 5d": 3, "Al 3p": 1, "Ga 4p": 1, "the rest": 3}, "shares_of_the_highest_filled_state_percent": {"Mn 3d": 53, "Ta 5d": 21, "Ir 5d": 18, "Al 3p": 1, "the rest": 7}, "shares_of_the_lowest_empty_state_percent": {"Ta 5d": 97, "the rest": 3}}, "ground_state": {"method": "r²SCAN", "program": "our DFT code", "energy_above_hull_meV_per_atom": 55, "magnetic_order": "none"}, "run_times": {"this_property": ["Our DFT code, r²SCAN single point with density of states (8 atoms, 245 k-points, 1,521-point k-mesh for the density of states): 40 s on 4 vCPUs (AMD EPYC)."]}}